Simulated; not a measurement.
{"formula": "HgPo", "space_group": "Fm-3m", "property": "band gap", "method": {"name": "HSE06, without phonons or spin–orbit coupling", "program": "dft", "known_error": "In our tests HSE06 closed several narrow gaps, of up to 0.3 eV, and an optical one of 0.75 eV. A zero can also be false where the real crystal has a lower symmetry."}, "notes": ["The calculation keeps the crystal's symmetry, so it could miss a gap that needs orbitals or charges to order, or atoms to pair.", "The remaining notes are on the crystal's structure and ground state.", "A real form can lie above another if it is made at high pressure or temperature. DFT can also misrank two forms, as r²SCAN puts rutile above anatase, and hcp Co above bcc.", "Nearly all the compounds of Po from which the hull is built are copies of like elements' compounds, so a missing competing phase is likelier than usual."], "values": {"band_gap_eV": 0.0, "band_gap_with_spin_orbit_eV": null}, "structure": {"cell": {"a": 6.201}, "sites": [["Hg", "4a", 0, 0, 0], ["Po", "4b", 0.5, 0.5, 0.5]], "relaxed_in": "r²SCAN+rVV10", "starting_structure": "a measured one from the Crystallography Open Database"}, "ground_state": {"method": "r²SCAN+rVV10", "program": "dft", "energy_above_hull_meV_per_atom": 56, "band_gap_eV": 0.0, "band_gap_with_spin_orbit_eV": 0.0, "magnetic_order": "none"}, "notes_on_the_results": {"notes": ["HSE06 with spin–orbit coupling wasn't run, since so plain a metal would have no gap with it either.", "The remaining notes are on the crystal's structure and ground state.", "The crystal lies 56 meV per atom above another structure of this formula, one built by analogy with a form of HgTe, in space group P3_121."]}, "run_times": {"this_property": ["HSE06 single point with band energies (2 atoms, 6×6×6 k-mesh, bands at 4 k-points): 11 s on 16 vCPUs (AMD EPYC)."]}}